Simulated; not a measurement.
{"formula": "SiSe2", "space_group": "I4/mcm", "property": "point defect", "of": {"defect": "interstitial Si"}, "method": {"name": "r²SCAN+rVV10 supercell at one k-point, searched from several starting structures in PBEsol, corrected for its size, and set against HSE06's band edges", "program": "VASP 6.6.1, with our DFT code for the band edges and the permittivity, and pydefect 0.10.1 for the correction"}, "notes": ["Charges from +4 to −2 were calculated, in a supercell of 48 atoms whose images lie 11.8 Å apart. There, at one mean-value k-point, away from Γ, VASP relaxed 20 defect structures with PBEsol, and then, with r²SCAN+rVV10, the best at each charge that the defect held. A relaxation stops, often at its first step in the second functional, once it is predicted to gain under 4 meV more in the first or 8 meV in the second, and that gain is counted. One that runs out of steps may have up to 50 meV left. The size correction (after Kumagai and Oba) uses a static permittivity of 4.2 to 9.0 by axis.", "Each charge's spin was chosen at a k-point that splits degenerate levels, and in PBEsol unless another came close there, so a higher one may be the true one. Only the nearest neighbours are listed, so longer bonds may be left out.", "The remaining notes are on the crystal's structure and ground state.", "The gap in r²SCAN+rVV10 is typically 20 to 30% too narrow, by our tests."], "caution": "Some of these results are doubtful; see the notes after them.", "structure": {"cell": {"a": 7.822, "c": 5.91}, "sites": [["Si", "4b", 0, 0.5, 0.25], ["Se", "8h", 0.1573, 0.6573, 0]], "relaxed_in": "r²SCAN+rVV10", "starting_structure": "a calculated one from the Materials Project"}, "values": {"stable_charges": null, "transition_levels": null, "formation_energy_with_fermi_level_at_valence_band_top_eV": null, "formation_energy_with_fermi_level_in_mid_gap_eV": null}, "ground_state": {"method": "r²SCAN+rVV10", "program": "our DFT code", "energy_above_hull_meV_per_atom": 30, "magnetic_order": "none"}, "notes_on_the_results": {"notes": ["The band edges are HSE06's, by our DFT code, 2.5 eV apart. Aligned by the mean electrostatic potential, HSE06's valence-band top lies 0.35 eV below r²SCAN+rVV10's, and its conduction-band bottom 0.25 eV above r²SCAN+rVV10's, whose gap is 1.90 eV with the supercell's settings. Unless it is said below, a deep level stays put while those edges move, so its depth changes by that edge's shift.", "The defect's levels aren't settled, since at a charge of +4, +3, 0 and −2 the whole cell rearranged. Started from the same rearrangement, the perfect supercell gains nothing that matters in PBEsol, so the rearrangement is the defect's own, and reaches too far for this cell.", "The study goes on without counting those runs of the defect, so none of the numbers below is settled. That leaves no calculated state at a charge of +4, +3 and −2, though one there may be stable. It may lie far lower, so any formation energy below may be far too high, and any charge beyond those that were calculated is a guess. As the Fermi level rises through the gap, the defect's charge goes from +2 to +1, then 0. (+2/+1) lies 0.61 eV above the valence-band top and 1.90 eV below the conduction-band bottom. (+1/0) lies 1.99 eV above the valence-band top and 0.52 eV below the conduction-band bottom.", "At a charge of +2, it has 5 Se at 2.67 to 3.18 Å. At a charge of +1, with one unpaired electron and 66% of the atoms' spin on one Si, it has 4 Se at 2.67 to 3.17 Å. At a charge of 0, it has 4 Se at 2.46 to 2.91 Å.", "Formation energy, not settled: 2.59 eV with the Fermi level in mid-gap (0.73 eV at the valence-band top and 3.33 eV at the conduction-band bottom), under the conditions of growth that favour the defect most, with a chemical potential, counted from the element at 0 K, of 0.00 eV for Si, in equilibrium with elemental Si. Under the conditions that favour it least, it costs 1.42 eV more.", "At a charge of +2 the defect can capture an electron from the conduction-band bottom, which frees 1.90 eV. Its luminescence isn't settled, since its levels aren't, so these numbers are only for information. The atoms then move, by 8.9 amu^½ Å in mass-weighted distance, and give 0.63 eV to phonons, so the emission peaks at 1.26 eV. By the forces that set off that motion, the phonons' mean energy is 17 meV, and so the Huang–Rhys factor is 37. That makes the band 0.24 eV wide at half its height in the cold, and 0.43 eV at 300 K. The two states' parabolas cross 0.63 eV up, which is the classical barrier to capture without light. Any error in HSE06's gap passes into these energies.", "At a charge of +4, +3, +2, 0 and −2 at least one starting structure didn't settle, or rearranged the whole cell, and is left out.", "These further numbers aren't settled. States at a charge of 0 and −2 aren't counted, since the whole cell rearranged. If they are counted, then by r²SCAN+rVV10's own states, at +2, +1, 0, −1 and −2, (+2/0) lies 0.52 eV above the valence-band top, and (0/−2) lies 0.20 eV below the conduction-band bottom. The formation energy in mid-gap is then 1.76 eV, under the conditions of growth that favour the defect most.", "The remaining notes are on the crystal's structure and ground state.", "The crystal lies 30 meV per atom above another structure of this formula, one built by analogy with a form of SiS₂, in space group P2_1/c, whose strongest bonds, judged by their lengths, form layers."], "on_the_method": {"known_error": "This sort of defect wasn't checked systematically, but donors' levels deeper than 0.1 eV were 0.4 eV from measured ones on average, and anion vacancies' 0.6 eV; formation energies were 0.5 eV off for Schottky and Frenkel pairs, nearly all in halides, and a like calculation of neutral oxygen vacancies was 0.8 eV off."}}, "run_times": {"this_property": ["Our DFT code, r²SCAN single point, 2 runs (6 atoms): 5 s (45 k-points) and 7 s (256 k-points) on 4 vCPUs (AMD EPYC).", "Our DFT code, r²SCAN single point with band energies, 3 runs (6 atoms, 45 k-points): from 5 s (bands at 25 k-points) to 10 s (bands at 60 k-points) on 4 vCPUs (AMD EPYC), summing to 22 s.", "Our DFT code, HSE06 single point with band energies (6 atoms, 45 k-points, bands at 3 k-points): 19 s on 16 vCPUs (Intel Xeon).", "Our DFT code, r²SCAN single point with band energies (6 atoms, 5×5×5 k-mesh, bands at 4 k-points): 5 s on 4 vCPUs (Intel Xeon).", "Our DFT code, r²SCAN DFPT Γ-point phonons, permittivity and Born charges with their ground state (6 atoms, 96 k-points, further k-points of its own for the field's response): 21 s on 16 vCPUs (Intel Xeon).", "pydefect, finite-size charge corrections, 24 runs: 2 to 3 s each on 4 vCPUs (Intel Xeon), summing to 49 s.", "Its runs, timed or not, include those on the perfect crystal, and any on an element, but not those behind its hull of competing phases."]}}